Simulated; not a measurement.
{"formula": "Pb2CdNpO6", "space_group": "P2_1/c", "property": "magnetic ground state among collinear orders", "method": {"name": "r²SCAN", "program": "dft", "known_error": "On compounds of Ce, Yb and the actinides in our tests, it told rightly whether a magnet has a net moment or is an antiferromagnet in 29 of 41, and gave moments to 30 of 43 that have no magnetic order."}, "notes": ["The moments are spins alone, and a site's is that within a sphere whose radius is about 0.4 of its atom's shortest bond.", "A label such as O1 counts that element's sites, in the structure's order.", "The values with spin–orbit coupling rest on a further run, with no atom moved and the spins started along c. All the others leave it out. A small change in an actinide's spin doesn't show that the coupling matters little.", "A partly filled 5f shell has several states in r²SCAN, and a calculation can end in one that is up to 0.1 eV per atom above the lowest, with another gap and another ranking of the magnetic orders.", "The moments on neptunium are the spins alone, without the orbital moment, which opposes the spin and is usually as large or larger. The real moments on neptunium, and their order, may be quite different, or they may vanish.", "r²SCAN puts the filled 5f levels of neptunium too high and the empty ones too low, so the real gap may be much wider than r²SCAN's, as it was by 1.5 to 2 eV in our tests of three dioxides.", "With spin–orbit coupling a gap in r²SCAN is usually too narrow, so it needn't be nearer the real one than the gap without."], "caution": "Some of these results are doubtful; see the notes after them.", "structure": {"cell": {"a": 5.852, "b": 6.077, "c": 10.352, "beta": 124.2}, "sites": [["Pb", "4e", 0.2472, 0.0467, 0.7358], ["Cd", "2a", 0, 0, 0], ["Np", "2d", 0.5, 0, 0.5], ["O", "4e", 0.1712, 0.1745, 0.4755], ["O", "4e", 0.2805, 0.7259, 0.4542], ["O", "4e", 0.3466, 0.0413, 0.2577]], "relaxed_in": "r²SCAN", "starting_structure": "a calculated one from the Alexandria database"}, "values": {"magnetic_order": "antiferromagnetic", "kind_of_order_is_decided_in_this_method": false, "net_moment_μB_per_formula_unit": 0.0, "site_moments_μB": {"Np": [0.99, -0.99], "O1": [0.04, -0.04], "O2": [0.05, -0.05], "O3": [0.03, -0.03]}, "with_spin_orbit": {"sizes_of_spin_moments_μB": {"Np": 0.91}}, "without_it_on_the_same_k_points": {"sizes_of_spin_moments_μB": {"Np": 0.99}}, "list_of_orders": [{"order": "the ground state's order (spins opposed in none of the Np–Np pairs at 5.85 Å, all at 6.00 Å and none at 6.08 Å)", "energy_meV_per_magnetic_atom": -0.4}, {"order": "spins opposed in none of the Np–Np pairs at 5.85 Å, half at 6.00 Å and all at 6.08 Å", "energy_meV_per_magnetic_atom": -0.4}, {"order": "spins opposed in none of the Np–Np pairs at 5.85 Å, half at 6.00 Å and none at 6.08 Å", "energy_meV_per_magnetic_atom": -0.2}, {"order": "spins opposed in all of the Np–Np pairs at 5.85 Å, all at 6.00 Å and none at 6.08 Å", "energy_meV_per_magnetic_atom": -0.2}, {"order": "parallel spins", "energy_meV_per_magnetic_atom": 0}]}, "ground_state": {"method": "r²SCAN", "program": "dft", "energy_above_hull_meV_per_atom": 3}, "notes_on_the_results": {"notes": ["By their coarse meshes of k-points, the list's energies can be several meV off.", "The lowest orders that were compared lie within 1 meV per magnetic atom of each other, so in this method the crystal would order only below about 10 K, if at all, unless other pairs of spins couple more strongly.", "The magnetic order is undecided, since the lowest states are too close to rank with confidence. One of them has a net moment of 1.0 μB per formula unit, and the values are for another. Spins are parallel out to 5.85 Å, and opposed in all of the Np–Np pairs at 6.00 Å and in all at 6.02 Å. The spins form alternating (001) layers, 4.3 Å apart.", "This is the lowest state found from nine collinear starts. The list's distances and energies, per Np, are from rougher runs with fewer k-points, on the structure relaxed from parallel spins. With the full k-points, and relaxed only where that promised a gain, this state lies 0.4 meV per Np below parallel spins. Relaxing this order promised next to no gain, so its structure is the one to which the parallel start relaxed. The gap depends on the order: in r²SCAN and on the same k-points, another state, with a net moment of 1.0 μB per formula unit, has a gap that is 0.13 eV narrower. The list leaves out further states, from −0.2 up."]}}